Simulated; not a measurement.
{"formula": "NpSe2I2", "space_group": "C2/m", "property": "magnetic ground state among collinear orders", "method": {"name": "r²SCAN+rVV10", "program": "dft", "known_error": "On compounds of Ce, Yb and the actinides in our tests, it told rightly whether a magnet has a net moment or is an antiferromagnet in 29 of 41, and gave moments to 30 of 43 that have no magnetic order."}, "notes": ["The moments are spins alone, and a site's is that within a sphere whose radius is about 0.4 of its atom's shortest bond.", "The values with spin–orbit coupling rest on a further run, with no atom moved and the spins started along c. All the others leave it out. A small change in an actinide's spin doesn't show that the coupling matters little.", "A partly filled 5f shell has several states in r²SCAN, and a calculation can end in one that is up to 0.1 eV per atom above the lowest, with another gap and another ranking of the magnetic orders.", "The moments on neptunium are the spins alone, without the orbital moment, which opposes the spin and is usually as large or larger. The real moments on neptunium, and their order, may be quite different, or they may vanish.", "r²SCAN puts the filled 5f levels of neptunium too high and the empty ones too low, so the real gap may be much wider than r²SCAN's, as it was by 1.5 to 2 eV in our tests of three dioxides."], "caution": "Some of these results are doubtful; see the notes after them.", "values": {"magnetic_order": "antiferromagnetic", "kind_of_order_is_decided_in_this_method": true, "net_moment_μB_per_formula_unit": 0.0, "site_moments_μB": {"Np": [3.19, -3.19], "I": [0.04, -0.04, 0.0]}, "with_spin_orbit": {"sizes_of_spin_moments_μB": {"Np": 3.0}}, "without_it_on_the_same_k_points": {"sizes_of_spin_moments_μB": {"Np": 3.19}}, "list_of_orders": [{"order": "the ground state's order (spins opposed in all of the Np–Np pairs at 3.81 Å, half at 4.79 Å and none at 7.54 Å)", "energy_meV_per_magnetic_atom": -13.9}, {"order": "spins opposed in all of the Np–Np pairs at 3.81 Å, half at 4.79 Å and all at 7.54 Å", "energy_meV_per_magnetic_atom": -13.9}, {"order": "spins opposed in all of the Np–Np pairs at 3.81 Å, all at 4.79 Å and all at 7.54 Å", "energy_meV_per_magnetic_atom": -8.6}, {"order": "spins opposed in all of the Np–Np pairs at 3.81 Å, none at 4.79 Å and all at 7.54 Å", "energy_meV_per_magnetic_atom": -8.1}, {"order": "parallel spins", "energy_meV_per_magnetic_atom": 0}]}, "structure": {"cell": {"a": 7.54, "b": 13.553, "c": 7.564, "beta": 111.61}, "sites": [["Np", "4g", 0, 0.1423, 0], ["Se", "4i", 0.1164, 0, 0.3099], ["Se", "4i", 0.3097, 0, 0.132], ["I", "8j", 0.2428, 0.1932, 0.7496]], "relaxed_in": "r²SCAN+rVV10", "starting_structure": "a calculated one from the Alexandria database"}, "ground_state": {"method": "r²SCAN+rVV10", "program": "dft", "energy_above_hull_meV_per_atom": 16}, "notes_on_the_results": {"notes": ["By their coarse meshes of k-points, the list's energies can be several meV off.", "Another structure of this formula, one from Alexandria in space group P-1, lies 6 meV per atom below the crystal.", "Spins are opposed in all of the Np–Np pairs at 3.86 Å and in half at 4.77 Å. The spins form (110) layers 1.8 to 4.5 Å apart, two up and two down.", "This is the lowest state found from 17 collinear starts. The list's distances and energies, per Np, are from rougher runs with fewer k-points, on the structure to which parallel spins first relaxed. With the two compared states relaxed and with the full k-points, this state lies 9.0 meV per Np below parallel spins. The list leaves out further states, from −7.9 up.", "Parallel spins gain 12.2 meV per Np by a distortion that changes the crystal's symmetry, to which an opposed order led, and the comparison allows for that. Much of that gain may come from another filling of the f orbitals, and not from the atoms' moves.", "In its magnetic order, a distortion strains the crystal by up to 0.3% and shifts atoms by up to 0.04 Å, which is averaged out in the structure that is given. Before that averaging, Np has 4 Se (1 at 2.88, 1 at 2.89 and 2 at 2.93 Å).", "The ground state's band edges weren't searched for again with spin–orbit coupling, so its gap with that may be too wide."]}}